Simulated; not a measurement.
{"material": "amorphous Si₇₆H₂₄ at 2.129 g/cm³", "nominal_atomic_percent": {"H": 24.0, "Si": 76.0}, "how_its_cells_were_made": "Learned potentials (NEPs) cooled 6 melts of about 118 atoms (starting temperature 1900 to 2200 K) at 4.6 to 290 K/ps, at the stated density. Of several coolings of each, the amorphous one of lowest energy was annealed by the learned potential PET-MAD. The amorphous ones were 6 from NEP89. VASP, in r²SCAN+rVV10 without spin, then relaxed each glass's atoms at 0 K. Springs hindered gas molecules from forming while it was hot. The density is an input. So fast a quench leaves far more dangling bonds than a real film has, and the composition may really crystallise or unmix.", "cell": "Number 5 of 6. One cell's values scatter about the glass's.", "atoms_in_the_cell": {"H": 30, "Si": 93}, "structure": {"method": "A learned potential's quench, last relaxed in r²SCAN+rVV10 by our DFT code.", "cubic_cell_side_angstrom": 12.726, "positions_angstrom": {"H": [[2.81, 11.48, 4.05], [7.82, 4.29, 2.22], [5.24, 0.56, 2.6], [2.75, 9.5, 5.68], [1.24, 7.15, 5.78], [7.95, 5.73, 5.27], [7.08, 3.55, 4.13], [5.5, 3.33, 2.19], [3.88, 6.94, 5.52], [6.58, 6.65, 1.46], [4.66, 1.74, 4.05], [8.03, 5.55, 0.15], [2.1, 5.92, 3.26], [9.73, 0.86, 0.86], [10.2, 9.85, 12.22], [9.5, 10.04, 1.9], [2.38, 1.89, 3.49], [6.39, 5.56, 3.46], [5.73, 0.4, 11.26], [11.5, 1.71, 2.59], [1.17, 3.19, 1.86], [5.14, 9.15, 4.64], [3.73, 7.48, 2.5], [11.09, 2.68, 0.44], [7.83, 0.81, 2.17], [7.69, 10.89, 1.21], [9.4, 2.93, 2.78], [4.19, 4.88, 3.5], [0.67, 0.17, 3.57], [10.57, 2.12, 4.67]], "Si": [[6.51, 1.21, 8.79], [8.16, 12.26, 8.15], [0.66, 2.99, 5.16], [7.67, 2.97, 5.36], [0.86, 6.89, 10.78], [7.69, 2.8, 10.12], [2.89, 0.9, 0.62], [6.03, 9.81, 3.63], [4.63, 10.37, 1.89], [11.75, 8.4, 10.45], [9.5, 6.86, 2.83], [3.47, 9.1, 11.13], [11.96, 12.44, 9.53], [1.54, 11.83, 1.14], [10.56, 4.92, 10.97], [12.5, 9.75, 6.98], [11.05, 6.5, 4.61], [4.13, 7.09, 9.69], [9.76, 11.16, 11.65], [7.87, 8.33, 3.8], [4.73, 4.7, 9.4], [11.98, 11.52, 1.45], [12.25, 4.64, 3.69], [8.39, 12.66, 3.25], [6.48, 9.85, 11.36], [12.37, 5.42, 1.37], [7.54, 7.03, 9.04], [4.7, 3.59, 11.52], [5.12, 6.44, 6.18], [2.84, 12.69, 5.99], [8.69, 4.19, 7.02], [6.82, 6.43, 4.58], [10.78, 9.15, 8.47], [11.7, 1.42, 11.11], [4.22, 4.11, 2.23], [7.59, 7.71, 11.27], [10.78, 0.16, 0.05], [1.46, 6.17, 6.89], [4.01, 5.29, 0.21], [4.9, 0.75, 5.13], [0.96, 8.92, 3.08], [1.73, 6.21, 0.26], [3.14, 1.84, 11.24], [7.16, 10.87, 6.61], [0.34, 10.49, 10.31], [2.89, 1.11, 8.0], [11.01, 7.4, 1.1], [12.2, 8.59, 4.91], [4.8, 10.71, 9.88], [8.34, 4.27, 0.83], [4.69, 4.16, 6.72], [10.17, 2.54, 7.8], [10.81, 2.85, 3.24], [1.49, 10.04, 12.25], [12.52, 9.24, 1.03], [7.16, 4.71, 8.82], [9.92, 0.43, 6.91], [9.2, 7.78, 7.56], [2.49, 2.56, 2.17], [8.63, 9.24, 5.82], [3.09, 10.46, 6.79], [5.57, 7.78, 8.04], [6.57, 11.88, 4.59], [5.93, 2.16, 6.67], [4.34, 0.37, 9.68], [5.86, 6.88, 0.17], [10.55, 10.25, 4.86], [2.91, 3.49, 8.36], [12.29, 5.24, 7.86], [11.77, 11.87, 6.13], [1.6, 9.69, 8.44], [6.49, 0.6, 12.54], [10.67, 4.1, 0.4], [5.22, 10.05, 7.66], [6.87, 2.88, 12.27], [0.94, 2.67, 10.54], [2.47, 4.2, 6.12], [4.88, 12.64, 1.32], [7.69, 11.39, 12.52], [2.28, 7.13, 2.4], [4.94, 8.97, 0.13], [10.02, 2.78, 10.09], [0.65, 1.4, 8.56], [0.74, 0.55, 5.02], [2.06, 7.4, 8.8], [10.3, 5.9, 6.76], [9.99, 7.24, 11.64], [2.53, 10.64, 2.85], [10.07, 11.09, 2.78], [9.14, 1.29, 4.92], [12.32, 3.03, 7.19], [9.93, 11.22, 9.34], [12.72, 4.85, 10.15]]}}, "density": {"method": "It's an input.", "g_per_cm3": 2.13}, "pressure": {"method": "The static pressure at that density, in r²SCAN+rVV10 by our DFT code.", "known_error": "It was within 1.5 GPa of VASP's in 19 films. It depends on the quench, and isn't a prediction of a deposited film's stress.", "gpa": 1.0}, "thermal_conductivity": {"method": "Calculated by the harmonic theory of Allen and Feldman, in r²SCAN+rVV10 without spin, by our plane-wave PAW DFT code. That relaxed the cell's atoms again at its volume, to 0.003 eV/Å, and found its force constants by perturbation theory, at 500 eV and the k-point (¼, ¼, ¼). They were interpolated to 4×4×4 wavevectors, with the long-ranged forces of the Born charges. A mode's diffusivity sums its couplings to the others by the heat flux, and we gave that sum's delta function a Gaussian's standard deviation of 1.1 meV, which is four spacings of the lower half of the modes. The modes have Bose–Einstein statistics, and the structure is frozen at every temperature. Anharmonicity, the long free paths of sound waves, any electrons' heat and a film's interfaces are left out.", "known_error": "It failed its check, and can read far too low. For 17 films of silicon nitride, silicon and carbon at room temperature, it gave a median 0.7 of the measured value, and 0.4 to 1.0 for eight in ten. It told them apart no better than one constant does. Hydrogenated silicon came out at a third of the measured value, and a bulk diamond-like carbon at under a tenth. Three carbon films read 0.8 to 1.5 at room temperature, and 0.4 to 0.9 at 100 K.", "cautions": ["Some of these results are doubtful; see the notes after them."], "at_300_k_w_per_m_k": 0.625, "along_x_y_and_z_at_300_k_w_per_m_k": [0.705, 0.692, 0.477], "by_temperature_w_per_m_k": {"100 K": 0.391, "150 K": 0.501, "200 K": 0.563, "250 K": 0.601, "300 K": 0.625, "400 K": 0.652, "500 K": 0.665, "600 K": 0.673}, "notes_on_the_results": {"cautions": ["In this cell, halving or doubling the Gaussian changes the value at 100 K by 14%."]}}, "dielectric_response": {"method": "Perturbation theory in r²SCAN+rVV10 by our DFT code, on a shifted 2×2×2 mesh, with the ions' part from the harmonic modes at Γ. One soft mode can dominate that part in a cell.", "known_error": "These weren't checked against measurements, and defect levels in a quenched cell's gap can inflate them. In 16 cells the electronic constant was a median 7% above that of a method in VASP, and the static one 11%.", "electronic_dielectric_constant": 14.0, "static_dielectric_constant": 15.4, "mean_born_charges_e": {"H": -0.66, "Si": 0.21}}, "run_times": ["r²SCAN+rVV10 relaxation, perturbation theory with a field and Allen–Feldman sums in our DFT code (123 atoms): 1,972 s on 16 vCPUs (AMD EPYC)."]}